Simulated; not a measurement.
{"formula": "PdTeSe", "space_group": "P2_1/m", "property": "electric field gradients and quadrupole couplings", "method": {"name": "r²SCAN", "program": "dft", "known_error": "In our tests on 74 crystals, 83 quadrupole couplings of various elements lay typically 10% from the measured ones, and within 25% four times in five, though small ones can be far off."}, "notes": ["The gradients are for atoms at rest. Vzz is the tensor's principal value of largest size.", "Spin–orbit coupling is left out, which can move the gradients at and beside Te. In our tests it moved some heavy elements' by next to nothing, and Bi's in Bi₂Se₃ by over half."], "caution": "Some of these results are doubtful; see the notes after them.", "structure": {"cell": {"a": 5.112, "b": 3.911, "c": 6.841, "beta": 93.89}, "sites": [["Pd", "2e", 0.0032, 0.25, 0.2407], ["Te", "2e", 0.2666, 0.25, 0.6045], ["Se", "2e", 0.7427, 0.25, 0.8988]], "relaxed_in": "r²SCAN", "starting_structure": "a calculated one from the Alexandria database"}, "values": {"sites": {"Pd": {"Vzz_1e21_V_per_m2": null}, "Te": {"Vzz_1e21_V_per_m2": 17.7, "asymmetry": 0.26}, "Se": {"Vzz_1e21_V_per_m2": 10.1, "asymmetry": 0.41, "Vzz_axis": "at 79° to its shortest bond (to Pd)"}}}, "ground_state": {"method": "r²SCAN", "program": "dft", "energy_above_hull_meV_per_atom": 15, "magnetic_order": "none"}, "notes_on_the_results": {"notes": ["In 10²¹ V/m², Vzz comes out as +1.68 (asymmetry 0.84) at Pd. That isn't given as a value, since it's what is left of large parts that cancel, on which our codes have disagreed.", "By Löwdin's projections, Se's p orbital along the axis of Vzz holds 1.39 electrons, and the two across it 1.50 each on average. These counts move charge from anions to cations, so they compare only between sites with like neighbours, and to about 0.03 electron. In our tests an imbalance of under 0.2 electron followed the gradient poorly.", "At Te, a coarser mesh of k-points may change the gradient by up to a quarter, or by 0.04 × 10²¹ V/m² where it is small.", "Where the asymmetry is near 1, Vzz's sign and axis say little.", "The remaining notes are on the crystal's structure and ground state.", "Another structure of this formula, one from the Materials Project in space group P3m1, lies 8 meV per atom below the crystal."]}, "run_times": {"this_property": ["r²SCAN single point with electric field gradients, 2 runs (6 atoms): 16 s (1,280 k-points) and 24 s (2,880 k-points) on 16 vCPUs (AMD EPYC).", "r²SCAN single point (6 atoms, 672 k-points): 35 s on 4 vCPUs (AMD EPYC).", "Together these used 13 vCPU-minutes."]}}